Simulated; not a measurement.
{"formula": "ZnCN2", "space_group": "I-42d", "property": "Pockels effect", "method": {"name": "r²SCAN perturbation theory for χ⁽²⁾, the Raman tensors, the Born charges and the vibrations at Γ, in a clamped cell at 0 K and at low optical frequency", "program": "The DFT code, with our own scripts for combining those by Veithen, Gonze and Ghosez's formula", "known_error": "In our tests on ten bulk crystals with gaps over 1.5 eV in r²SCAN, a main entry was typically 16% from the measured one and 0.6 to 1.3 times it, but three or four times off against films of AlN and GaN, and other entries were rougher."}, "notes": ["r is in Voigt's notation, with x, y and z along a, b and c. Symmetry gives the entries that aren't listed, and all change sign in the inverted crystal.", "Each largest value is over all polarisations of the light and directions of the field. The field's sense, which isn't given, is the one that makes r positive, and its parts' signs follow that.", "A field E changes the refractive index n by −n³rE/2.", "A direction in square brackets is a lattice vector's.", "The remaining notes are on the crystal's structure and ground state.", "The gap in r²SCAN is typically 20 to 30% too narrow, by our tests."], "caution": "The crystal's structure or ground state is in some doubt; see the notes after the results.", "structure": {"cell": {"a": 8.785, "c": 5.412}, "sites": [["Zn", "8d", 0.0464, 0.25, 0.125], ["C", "8d", 0.5686, 0.25, 0.125], ["N", "16e", 0.0724, 0.6913, 0.4201]], "relaxed_in": "r²SCAN", "starting_structure": "a measured one from the Crystallography Open Database"}, "values": {"largest_r_pm_per_V": 1.13, "largest_n3r_pm_per_V": 5.75, "largest_n3r_over_the_permittivity_along_the_field_pm_per_V": 0.87, "of_the_largest_r": {"light_polarised": "along [110]", "field": "along c", "electrons_part_pm_per_V": 0.12, "ions_part_pm_per_V": 1.0, "clamped_permittivity_along_the_field": 8.73, "vibrations_that_give_most": [{"frequency_cm-1": 307, "part_pm_per_V": 0.67, "kinetic_energy": "52% on N, 34% on Zn and 14% on C"}, {"frequency_cm-1": 125, "part_pm_per_V": 0.52, "kinetic_energy": "76% on N and 15% on C"}, {"frequency_cm-1": 407, "part_pm_per_V": -0.22, "kinetic_energy": "56% on N, 27% on C and 17% on Zn"}]}, "of_the_largest_n3r": {"light_polarised": "at θ = 55° from z and φ = 45° from x", "field": "at θ = 38° from z and φ = −135° from x", "refractive_index": 1.818, "r_pm_per_V": 0.96, "electrons_part_pm_per_V": 0.02, "ions_part_pm_per_V": 0.94, "vibrations_that_give_most": [{"frequency_cm-1": 307, "part_pm_per_V": 0.35, "kinetic_energy": "52% on N, 34% on Zn and 14% on C"}, {"frequency_cm-1": 172, "part_pm_per_V": 0.32, "kinetic_energy": "55% on N and 37% on Zn"}]}, "of_the_largest_n3r_over_the_permittivity": {"light_polarised": "at θ = 41° from z and φ = 45° from x", "field": "at θ = 70° from z and φ = −135° from x", "refractive_index": 1.914, "r_pm_per_V": 0.75, "electrons_part_pm_per_V": -0.05, "ions_part_pm_per_V": 0.81, "clamped_permittivity_along_the_field": 6.06, "vibrations_that_give_most": [{"frequency_cm-1": 172, "part_pm_per_V": 0.52, "kinetic_energy": "55% on N and 37% on Zn"}, {"frequency_cm-1": 190, "part_pm_per_V": 0.51, "kinetic_energy": "57% on Zn and 33% on N"}]}, "r_pm_per_V": {"r63": 1.13, "r41": -0.63}, "electrons_parts_pm_per_V": {"r63": 0.12, "r41": 0.08}, "ions_parts_pm_per_V": {"r63": 1.0, "r41": -0.7}, "refractive_indices_for_light_polarised": {"across c": 1.702, "along c": 2.148}}, "ground_state": {"method": "r²SCAN", "program": "dft", "energy_above_hull_meV_per_atom": 0, "magnetic_order": "none"}, "notes_on_the_results": {"notes": ["The electrons' response keeps r²SCAN's own gap, which is about 3.9 eV on its k-mesh, though a mesh can miss the band edges. The cell is clamped, as above its acoustic resonances, so the part that a piezoelectric strain adds is left out.", "The remaining notes are on the crystal's structure and ground state.", "Learned potentials relaxed some other structures of this formula and put them higher, and DFT didn't calculate them, so one may still be lower."]}, "run_times": {"this_property": ["r²SCAN DFPT Raman tensors and χ⁽²⁾ with their ground state (16 atoms, 3×3×3 k-mesh, 6×6×6 k-mesh for the field's response in a reduced basis): 5.7 min on 16 vCPUs (AMD EPYC).", "r²SCAN DFPT Γ-point phonons, permittivity and Born charges with their ground state (16 atoms, 45 k-points, 96-point k-mesh for the field's response in a reduced basis): 3.1 min on 16 vCPUs (AMD EPYC).", "Together these used 2.4 vCPU-hours."]}}